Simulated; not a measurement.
{"material": "amorphous P₀.₈La₀.₂O₂.₃ on 4H-SiC", "family": "amorphous insulators on GaN and silicon carbide", "design": {"channel": "4H-SiC", "host": "P", "guest": "La", "share": 0.2, "nitrogen": 0}, "what": "one periodic stack of amorphous P₀.₈La₀.₂O₂.₃ and 4H-SiC(0001), with two interfaces", "formula": "La6C120H24O81P24Si120", "method": "Quenched from the melt with the learned potential PET-MAD, and partly relaxed in r²SCAN with the channel's inner planes held. The barriers use this stack's line-up, HSE06 edges for the channel, and dielectric-dependent PBE0 edges for the vibrating glass. The channel is two mirrored halves, whose backs are capped with hydrogen and face each other across a gap.", "check_against_measurements": {"summary": "Barriers for holes were compared with 18 photoemission values from three groups, mostly of simple oxides on GaN. A change of insulator within one group's values was 0.63 eV off, against 1.03 eV for predicting no change, but among the metal oxides alone it was hardly better than predicting no change. Barriers for electrons failed the same check (1.6 eV off, no better than no change), and oxynitrides, the interface's own dipole and the other properties are unchecked.", "properties": {"barrier for holes": {"bar": "missed, with an error in a change of 0.63 eV, where 0.5 was allowed and predicting no change gives 1.03", "least_change_taken_as_resolved": "0.65 eV"}}, "failed": {"barrier for electrons": "an error in a change of 1.63 eV, against a bar of 0.50 and 1.60 for predicting no change"}}, "known_limit": "Against 12 measured cases on GaN and SiC, ten of this method's conduction edges were within about 0.8 eV, as often high as low. MgO's was about 3 eV too low, and that of an oxide of Al and Ti 1.5 eV too high. So a change in the barrier for electrons between insulators was no better than predicting none.", "caveats": ["By our own rule, a cell is partly crystallised if its cations' strongest Bragg peak is over half a perfect crystal's. Glassy ones have 0.15 to 0.4 of it, and some lie between.", "The hybrid's gaps of these glasses can miss those of real films by about 2 eV either way. Silica's is 9.9 eV against a measured 8.9 (Afanas'ev and Stesmans, 2000), and MgO's barriers on GaN are 2.3 eV for holes and 0.1 for electrons, against a measured 1.2 and 2.8 (Supardan and colleagues, 2019)."], "quench_ps": 13.8, "partly_crystallised": false, "strongest_bragg_peak_of_the_cations": 0.243, "barriers_ev": {"electrons": 3.993, "holes": 1.9}, "r2scan_gap_at_one_k_point_ev": 1.721, "largest_force_left_ev_angstrom": 0.131, "structure_from_learned_potential": {"lattice_angstrom": [[9.228, 5.328, 0.0], [-9.228, 5.328, 0.0], [0.0, 0.0, 47.974]], "sites_fractional": [["Si", 0.0001, 0.5064, 0.571], ["Si", 0.1642, 0.8327, 0.5707], ["Si", 0.9972, 0.0016, 0.5704], ["Si", 0.1703, 0.3405, 0.5746], ["Si", 0.3397, 0.6717, 0.5704], ["Si", 0.3382, 0.1754, 0.5707], ["Si", 0.5044, 0.4996, 0.5704], ["Si", 0.6715, 0.8389, 0.57], ["Si", 0.499, 0.0003, 0.5721], ["Si", 0.6639, 0.3348, 0.5698], ["Si", 0.8375, 0.6689, 0.5707], ["Si", 0.8328, 0.164, 0.5706], ["C", 0.1701, 0.6688, 0.5578], ["C", 0.3325, 0.0025, 0.5596], ["C", 0.1668, 0.1714, 0.5602], ["C", 0.3355, 0.501, 0.5592], ["C", 0.5038, 0.8375, 0.5577], ["C", 0.5014, 0.3355, 0.5557], ["C", 0.6695, 0.6695, 0.5589], ["C", 0.8348, 0.0024, 0.5561], ["C", 0.667, 0.1676, 0.5589], ["C", 0.8327, 0.5008, 0.5575], ["C", 0.0008, 0.8369, 0.5576], ["C", 0.0017, 0.3367, 0.5607], ["Si", 0.1673, 0.667, 0.5185], ["Si", 0.3332, 0.0004, 0.5192], ["Si", 0.1667, 0.1681, 0.5193], ["Si", 0.333, 0.4993, 0.5191], ["Si", 0.5007, 0.8344, 0.5185], ["Si", 0.5002, 0.3337, 0.5176], ["Si", 0.6673, 0.667, 0.5188], ["Si", 0.8334, 0.0002, 0.5177], ["Si", 0.6665, 0.1664, 0.5189], ["Si", 0.833, 0.5001, 0.5184], ["Si", 1.0, 0.834, 0.5184], ["Si", 0.0008, 0.334, 0.5195], ["C", 0.1667, 0.5, 0.5057], ["C", 0.3333, 0.8333, 0.5057], ["C", 0.1667, 1.0, 0.5057], ["C", 0.3333, 0.3333, 0.5057], ["C", 0.5, 0.6667, 0.5057], ["C", 0.5, 0.1667, 0.5057], ["C", 0.6667, 0.5, 0.5057], ["C", 0.8333, 0.8333, 0.5057], ["C", 0.6667, 1.0, 0.5057], ["C", 0.8333, 0.3333, 0.5057], ["C", 0.0, 0.6667, 0.5057], ["C", 0.0, 0.1667, 0.5057], ["Si", 0.1667, 0.5, 0.4663], ["Si", 0.3333, 0.8333, 0.4663], ["Si", 0.1667, 1.0, 0.4663], ["Si", 0.3333, 0.3333, 0.4663], ["Si", 0.5, 0.6667, 0.4663], ["Si", 0.5, 0.1667, 0.4663], ["Si", 0.6667, 0.5, 0.4663], ["Si", 0.8333, 0.8333, 0.4663], ["Si", 0.6667, 1.0, 0.4663], ["Si", 0.8333, 0.3333, 0.4663], ["Si", 0.0, 0.6667, 0.4663], ["Si", 0.0, 0.1667, 0.4663], ["C", 0.1667, 0.6667, 0.4531], ["C", 0.3333, 0.0, 0.4531], ["C", 0.1667, 0.1667, 0.4531], ["C", 0.3333, 0.5, 0.4531], ["C", 0.5, 0.8333, 0.4531], ["C", 0.5, 0.3333, 0.4531], ["C", 0.6667, 0.6667, 0.4531], ["C", 0.8333, 0.0, 0.4531], ["C", 0.6667, 0.1667, 0.4531], ["C", 0.8333, 0.5, 0.4531], ["C", 0.0, 0.8333, 0.4531], ["C", 0.0, 0.3333, 0.4531], ["Si", 0.1667, 0.6667, 0.4138], ["Si", 0.3333, 0.0, 0.4138], ["Si", 0.1667, 0.1667, 0.4138], ["Si", 0.3333, 0.5, 0.4138], ["Si", 0.5, 0.8333, 0.4138], ["Si", 0.5, 0.3333, 0.4138], ["Si", 0.6667, 0.6667, 0.4138], ["Si", 0.8333, 0.0, 0.4138], ["Si", 0.6667, 0.1667, 0.4138], ["Si", 0.8333, 0.5, 0.4138], ["Si", 0.0, 0.8333, 0.4138], ["Si", 0.0, 0.3333, 0.4138], ["C", 1.0, 0.5, 0.4008], ["C", 0.1667, 0.8333, 0.4008], ["C", 0.0, 0.0, 0.4008], ["C", 0.1667, 0.3333, 0.4008], ["C", 0.3333, 0.6667, 0.4008], ["C", 0.3333, 0.1667, 0.4008], ["C", 0.5, 0.5, 0.4008], ["C", 0.6667, 0.8333, 0.4008], ["C", 0.5, 1.0, 0.4008], ["C", 0.6667, 0.3333, 0.4008], ["C", 0.8333, 0.6667, 0.4008], ["C", 0.8333, 0.1667, 0.4008], ["Si", 1.0, 0.5, 0.3613], ["Si", 0.1667, 0.8333, 0.3613], ["Si", 0.0, 0.0, 0.3613], ["Si", 0.1667, 0.3333, 0.3613], ["Si", 0.3333, 0.6667, 0.3613], ["Si", 0.3333, 0.1667, 0.3613], ["Si", 0.5, 0.5, 0.3613], ["Si", 0.6667, 0.8333, 0.3613], ["Si", 0.5, 1.0, 0.3613], ["Si", 0.6667, 0.3333, 0.3613], ["Si", 0.8333, 0.6667, 0.3613], ["Si", 0.8333, 0.1667, 0.3613], ["C", 0.1667, 0.6667, 0.3481], ["C", 0.3333, 0.0, 0.3481], ["C", 0.1667, 0.1667, 0.3481], ["C", 0.3333, 0.5, 0.3481], ["C", 0.5, 0.8333, 0.3481], ["C", 0.5, 0.3333, 0.3481], ["C", 0.6667, 0.6667, 0.3481], ["C", 0.8333, 0.0, 0.3481], ["C", 0.6667, 0.1667, 0.3481], ["C", 0.8333, 0.5, 0.3481], ["C", 0.0, 0.8333, 0.3481], ["C", 0.0, 0.3333, 0.3481], ["H", 0.1667, 0.6667, 0.3258], ["H", 0.3333, 0.0, 0.3258], ["H", 0.1667, 0.1667, 0.3258], ["H", 0.3333, 0.5, 0.3258], ["H", 0.5, 0.8333, 0.3258], ["H", 0.5, 0.3333, 0.3258], ["H", 0.6667, 0.6667, 0.3258], ["H", 0.8333, 0.0, 0.3258], ["H", 0.6667, 0.1667, 0.3258], ["H", 0.8333, 0.5, 0.3258], ["H", 0.0, 0.8333, 0.3258], ["H", 0.0, 0.3333, 0.3258], ["Si", 0.9964, 0.4991, 0.0014], ["Si", 0.1639, 0.8363, 0.0014], ["Si", 0.998, 0.0017, 0.9987], ["Si", 0.1642, 0.337, 0.0012], ["Si", 0.3295, 0.6678, 0.9996], ["Si", 0.3307, 0.1655, 0.0015], ["Si", 0.497, 0.5013, 0.0001], ["Si", 0.6618, 0.8301, 0.9978], ["Si", 0.4927, 0.9982, 0.0001], ["Si", 0.6609, 0.3372, 0.9984], ["Si", 0.8322, 0.6706, 0.9991], ["Si", 0.8344, 0.1689, 0.0005], ["C", 0.1622, 0.6676, 0.0127], ["C", 0.331, 0.0003, 0.0147], ["C", 0.1651, 0.1693, 0.0124], ["C", 0.3301, 0.5016, 0.0134], ["C", 0.4978, 0.8347, 0.0123], ["C", 0.4969, 0.3331, 0.013], ["C", 0.6646, 0.6674, 0.013], ["C", 0.8296, 0.9998, 0.0119], ["C", 0.6638, 0.1683, 0.0105], ["C", 0.8293, 0.4998, 0.012], ["C", 0.9988, 0.8364, 0.0132], ["C", 0.9976, 0.334, 0.0145], ["Si", 0.1659, 0.6668, 0.0526], ["Si", 0.3329, 0.9998, 0.0533], ["Si", 0.1663, 0.1671, 0.0524], ["Si", 0.333, 0.5005, 0.0526], ["Si", 0.5, 0.8335, 0.0521], ["Si", 0.5, 0.3335, 0.0525], ["Si", 0.6665, 0.6673, 0.0521], ["Si", 0.8324, 0.9993, 0.0519], ["Si", 0.6661, 0.167, 0.0519], ["Si", 0.8321, 0.4999, 0.0521], ["Si", 0.9995, 0.8339, 0.0524], ["Si", 0.9998, 0.3333, 0.0533], ["C", 0.1667, 0.5, 0.0655], ["C", 0.3333, 0.8333, 0.0655], ["C", 0.1667, 1.0, 0.0655], ["C", 0.3333, 0.3333, 0.0655], ["C", 0.5, 0.6667, 0.0655], ["C", 0.5, 0.1667, 0.0655], ["C", 0.6667, 0.5, 0.0655], ["C", 0.8333, 0.8333, 0.0655], ["C", 0.6667, 1.0, 0.0655], ["C", 0.8333, 0.3333, 0.0655], ["C", 0.0, 0.6667, 0.0655], ["C", 0.0, 0.1667, 0.0655], ["Si", 0.1667, 0.5, 0.105], ["Si", 0.3333, 0.8333, 0.105], ["Si", 0.1667, 1.0, 0.105], ["Si", 0.3333, 0.3333, 0.105], ["Si", 0.5, 0.6667, 0.105], ["Si", 0.5, 0.1667, 0.105], ["Si", 0.6667, 0.5, 0.105], ["Si", 0.8333, 0.8333, 0.105], ["Si", 0.6667, 1.0, 0.105], ["Si", 0.8333, 0.3333, 0.105], ["Si", 0.0, 0.6667, 0.105], ["Si", 0.0, 0.1667, 0.105], ["C", 0.1667, 0.6667, 0.1181], ["C", 0.3333, 0.0, 0.1181], ["C", 0.1667, 0.1667, 0.1181], ["C", 0.3333, 0.5, 0.1181], ["C", 0.5, 0.8333, 0.1181], ["C", 0.5, 0.3333, 0.1181], ["C", 0.6667, 0.6667, 0.1181], ["C", 0.8333, 0.0, 0.1181], ["C", 0.6667, 0.1667, 0.1181], ["C", 0.8333, 0.5, 0.1181], ["C", 0.0, 0.8333, 0.1181], ["C", 0.0, 0.3333, 0.1181], ["Si", 0.1667, 0.6667, 0.1575], ["Si", 0.3333, 0.0, 0.1575], ["Si", 0.1667, 0.1667, 0.1575], ["Si", 0.3333, 0.5, 0.1575], ["Si", 0.5, 0.8333, 0.1575], ["Si", 0.5, 0.3333, 0.1575], ["Si", 0.6667, 0.6667, 0.1575], ["Si", 0.8333, 0.0, 0.1575], ["Si", 0.6667, 0.1667, 0.1575], ["Si", 0.8333, 0.5, 0.1575], ["Si", 0.0, 0.8333, 0.1575], ["Si", 0.0, 0.3333, 0.1575], ["C", 1.0, 0.5, 0.1705], ["C", 0.1667, 0.8333, 0.1705], ["C", 0.0, 0.0, 0.1705], ["C", 0.1667, 0.3333, 0.1705], ["C", 0.3333, 0.6667, 0.1705], ["C", 0.3333, 0.1667, 0.1705], ["C", 0.5, 0.5, 0.1705], ["C", 0.6667, 0.8333, 0.1705], ["C", 0.5, 1.0, 0.1705], ["C", 0.6667, 0.3333, 0.1705], ["C", 0.8333, 0.6667, 0.1705], ["C", 0.8333, 0.1667, 0.1705], ["Si", 1.0, 0.5, 0.2099], ["Si", 0.1667, 0.8333, 0.2099], ["Si", 0.0, 0.0, 0.2099], ["Si", 0.1667, 0.3333, 0.2099], ["Si", 0.3333, 0.6667, 0.2099], ["Si", 0.3333, 0.1667, 0.2099], ["Si", 0.5, 0.5, 0.2099], ["Si", 0.6667, 0.8333, 0.2099], ["Si", 0.5, 1.0, 0.2099], ["Si", 0.6667, 0.3333, 0.2099], ["Si", 0.8333, 0.6667, 0.2099], ["Si", 0.8333, 0.1667, 0.2099], ["C", 0.1667, 0.6667, 0.2231], ["C", 0.3333, 0.0, 0.2231], ["C", 0.1667, 0.1667, 0.2231], ["C", 0.3333, 0.5, 0.2231], ["C", 0.5, 0.8333, 0.2231], ["C", 0.5, 0.3333, 0.2231], ["C", 0.6667, 0.6667, 0.2231], ["C", 0.8333, 0.0, 0.2231], ["C", 0.6667, 0.1667, 0.2231], ["C", 0.8333, 0.5, 0.2231], ["C", 0.0, 0.8333, 0.2231], ["C", 0.0, 0.3333, 0.2231], ["H", 0.1667, 0.6667, 0.2454], ["H", 0.3333, 0.0, 0.2454], ["H", 0.1667, 0.1667, 0.2454], ["H", 0.3333, 0.5, 0.2454], ["H", 0.5, 0.8333, 0.2454], ["H", 0.5, 0.3333, 0.2454], ["H", 0.6667, 0.6667, 0.2454], ["H", 0.8333, 0.0, 0.2454], ["H", 0.6667, 0.1667, 0.2454], ["H", 0.8333, 0.5, 0.2454], ["H", 0.0, 0.8333, 0.2454], ["H", 0.0, 0.3333, 0.2454], ["O", 0.8634, 0.6699, 0.6046], ["O", 0.4596, 0.9978, 0.9652], ["P", 0.7937, 0.9495, 0.7744], ["O", 0.6598, 0.6105, 0.7655], ["P", 0.5078, 0.3422, 0.6187], ["O", 0.0094, 0.9998, 0.8928], ["P", 0.7876, 0.6832, 0.7831], ["O", 0.6859, 0.9221, 0.8536], ["O", 0.4996, 0.753, 0.7384], ["La", 0.4392, 0.6141, 0.9352], ["P", 0.2963, 0.6611, 0.8762], ["P", 0.6527, 0.5831, 0.6912], ["O", 0.6624, 0.9146, 0.7895], ["O", 0.5117, 0.3398, 0.6486], ["O", 0.6169, 0.7931, 0.902], ["O", 0.1351, 0.8035, 0.6042], ["O", 0.7733, 0.9203, 0.7418], ["La", 0.3007, 0.5763, 0.7611], ["O", 0.9968, 0.5325, 0.6048], ["O", 0.1399, 0.343, 0.9659], ["O", 0.9952, 0.4736, 0.9665], ["O", 0.2486, 0.6353, 0.9063], ["O", 0.1719, 0.6243, 0.8573], ["O", 0.4124, 0.5579, 0.8191], ["P", 0.3217, 0.9997, 0.9537], ["O", 0.5175, 0.4829, 0.6043], ["O", 0.6452, 0.9252, 0.6992], ["O", 0.2092, 0.5594, 0.6428], ["O", 0.6755, 0.7107, 0.711], ["O", 0.7404, 0.6441, 0.8149], ["O", 0.4302, 0.8175, 0.8719], ["O", 0.3649, 0.2185, 0.6038], ["O", 0.2722, 0.5068, 0.708], ["O", 0.6377, 0.332, 0.6038], ["La", 0.3101, 0.1596, 0.8843], ["O", 0.1531, 0.3362, 0.7662], ["O", 0.5189, 0.1574, 0.8736], ["La", 0.796, 0.1684, 0.6824], ["O", 0.3273, 0.1378, 0.9668], ["O", 0.6979, 0.8612, 0.6043], ["O", 0.8726, 0.8081, 0.8549], ["O", 0.759, 0.4939, 0.9203], ["O", 0.868, 0.8544, 0.7831], ["O", 0.8074, 0.5448, 0.8564], ["P", 0.9898, 0.6392, 0.7511], ["O", 0.3686, 0.8221, 0.6457], ["O", 0.8301, 0.1322, 0.6045], ["P", 0.9992, 0.6711, 0.6195], ["O", 0.9994, 0.3062, 0.6479], ["O", 0.4863, 0.3375, 0.9209], ["O", 0.9991, 0.0056, 0.9653], ["O", 0.0047, 0.6749, 0.6493], ["O", 0.9755, 0.7534, 0.8972], ["O", 0.2579, 0.3717, 0.6611], ["O", 0.1607, 0.1423, 0.7969], ["O", 0.6845, 0.2522, 0.7185], ["O", 0.4872, 0.494, 0.9669], ["P", 0.8315, 0.9965, 0.6184], ["O", 0.3241, 0.6682, 0.9663], ["O", 0.9233, 0.107, 0.7762], ["P", 0.0007, 0.3401, 0.9537], ["O", 0.8737, 0.4765, 0.742], ["O", 0.6452, 0.3419, 0.9637], ["P", 0.7616, 0.6472, 0.8468], ["O", 0.0626, 0.0041, 0.695], ["P", 0.1525, 0.3929, 0.6409], ["P", 0.3144, 0.4116, 0.6932], ["O", 0.1094, 0.1022, 0.7448], ["La", 0.9623, 0.5205, 0.8921], ["P", 0.011, 0.877, 0.8767], ["O", 0.9694, 0.9995, 0.6047], ["O", 0.1843, 0.3611, 0.6098], ["P", 0.1007, 0.1781, 0.7729], ["O", 0.7925, 0.2803, 0.8773], ["O", 0.2611, 0.2619, 0.7066], ["P", 0.4493, 0.995, 0.6378], ["O", 0.9106, 0.6454, 0.7807], ["O", 0.6962, 0.4942, 0.7112], ["O", 0.1509, 0.9338, 0.861], ["O", 0.313, 0.0047, 0.9229], ["O", 0.4824, 0.6596, 0.6483], ["O", 0.1867, 0.863, 0.9664], ["O", 0.3638, 0.683, 0.6038], ["P", 0.6296, 0.3606, 0.9317], ["O", 0.002, 0.3499, 0.9229], ["O", 0.8653, 0.2002, 0.9655], ["P", 0.3729, 0.6865, 0.6366], ["P", 0.4373, 0.5133, 0.8465], ["O", 0.8427, 0.6805, 0.9659], ["P", 0.6487, 0.1778, 0.8898], ["P", 0.6039, 0.8872, 0.8794], ["O", 0.001, 0.7498, 0.732], ["P", 0.7857, 0.4103, 0.7137], ["O", 0.9978, 0.1977, 0.7096], ["O", 0.7199, 0.6255, 0.6642], ["O", 0.592, 0.071, 0.6523], ["O", 0.883, 0.4343, 0.6895], ["O", 0.6545, 0.8195, 0.9639], ["O", 0.6426, 0.2238, 0.921], ["La", 0.8519, 0.8403, 0.9345], ["O", 0.6072, 0.6099, 0.8573], ["O", 0.1213, 0.6332, 0.7614], ["O", 0.3652, 0.5575, 0.8719], ["O", 0.8317, 0.9995, 0.6486], ["P", 0.6369, 0.8271, 0.7218], ["O", 0.6317, 0.0259, 0.8971], ["O", 0.4949, 0.9869, 0.6054], ["P", 0.0895, 0.1267, 0.7123], ["O", 0.3921, 0.3591, 0.8534], ["O", 0.3384, 0.0354, 0.6396], ["O", 0.4801, 0.4777, 0.6915]]}, "structure_after_r2scan": {"lattice_angstrom": [[9.228, 5.328, 0.0], [-9.228, 5.328, 0.0], [0.0, 0.0, 47.974]], "sites_fractional": [["Si", 0.9999, 0.5041, 0.5712], ["Si", 0.1642, 0.8309, 0.5708], ["Si", 0.997, 0.9994, 0.5703], ["Si", 0.1697, 0.3377, 0.574], ["Si", 0.339, 0.669, 0.5707], ["Si", 0.337, 0.1716, 0.5704], ["Si", 0.5026, 0.4966, 0.5709], ["Si", 0.6702, 0.8362, 0.57], ["Si", 0.4977, 0.9976, 0.5725], ["Si", 0.6635, 0.3326, 0.5701], ["Si", 0.8374, 0.667, 0.5712], ["Si", 0.8321, 0.1617, 0.571], ["C", 0.1699, 0.6668, 0.5579], ["C", 0.332, 0.0001, 0.5593], ["C", 0.1663, 0.169, 0.5598], ["C", 0.335, 0.4992, 0.559], ["C", 0.5027, 0.8353, 0.5579], ["C", 0.5009, 0.3336, 0.5558], ["C", 0.6685, 0.6667, 0.5593], ["C", 0.8341, 0.0004, 0.5561], ["C", 0.6664, 0.1655, 0.5592], ["C", 0.8323, 0.4989, 0.5577], ["C", 0.0004, 0.8349, 0.5576], ["C", 0.0007, 0.3345, 0.5606], ["Si", 0.1674, 0.6666, 0.5188], ["Si", 0.333, 0.9998, 0.5192], ["Si", 0.1665, 0.1675, 0.5193], ["Si", 0.3332, 0.4991, 0.5192], ["Si", 0.5006, 0.834, 0.5187], ["Si", 0.5002, 0.3335, 0.5178], ["Si", 0.6671, 0.6664, 0.519], ["Si", 0.8332, 0.9999, 0.5179], ["Si", 0.6664, 0.1661, 0.5192], ["Si", 0.8328, 0.4996, 0.5186], ["Si", 0.9999, 0.8337, 0.5186], ["Si", 0.0005, 0.3336, 0.5196], ["C", 0.1667, 0.5, 0.5057], ["C", 0.3333, 0.8333, 0.5057], ["C", 0.1667, 1.0, 0.5057], ["C", 0.3333, 0.3333, 0.5057], ["C", 0.5, 0.6667, 0.5057], ["C", 0.5, 0.1667, 0.5057], ["C", 0.6667, 0.5, 0.5057], ["C", 0.8333, 0.8333, 0.5057], ["C", 0.6667, 1.0, 0.5057], ["C", 0.8333, 0.3333, 0.5057], ["C", 0.0, 0.6667, 0.5057], ["C", 0.0, 0.1667, 0.5057], ["Si", 0.1667, 0.5, 0.4663], ["Si", 0.3333, 0.8333, 0.4663], ["Si", 0.1667, 1.0, 0.4663], ["Si", 0.3333, 0.3333, 0.4663], ["Si", 0.5, 0.6667, 0.4663], ["Si", 0.5, 0.1667, 0.4663], ["Si", 0.6667, 0.5, 0.4663], ["Si", 0.8333, 0.8333, 0.4663], ["Si", 0.6667, 1.0, 0.4663], ["Si", 0.8333, 0.3333, 0.4663], ["Si", 0.0, 0.6667, 0.4663], ["Si", 0.0, 0.1667, 0.4663], ["C", 0.1667, 0.6667, 0.4531], ["C", 0.3333, 0.0, 0.4531], ["C", 0.1667, 0.1667, 0.4531], ["C", 0.3333, 0.5, 0.4531], ["C", 0.5, 0.8333, 0.4531], ["C", 0.5, 0.3333, 0.4531], ["C", 0.6667, 0.6667, 0.4531], ["C", 0.8333, 0.0, 0.4531], ["C", 0.6667, 0.1667, 0.4531], ["C", 0.8333, 0.5, 0.4531], ["C", 0.0, 0.8333, 0.4531], ["C", 0.0, 0.3333, 0.4531], ["Si", 0.1667, 0.6667, 0.4138], ["Si", 0.3333, 0.0, 0.4138], ["Si", 0.1667, 0.1667, 0.4138], ["Si", 0.3333, 0.5, 0.4138], ["Si", 0.5, 0.8333, 0.4138], ["Si", 0.5, 0.3333, 0.4138], ["Si", 0.6667, 0.6667, 0.4138], ["Si", 0.8333, 0.0, 0.4138], ["Si", 0.6667, 0.1667, 0.4138], ["Si", 0.8333, 0.5, 0.4138], ["Si", 0.0, 0.8333, 0.4138], ["Si", 0.0, 0.3333, 0.4138], ["C", 1.0, 0.5, 0.4008], ["C", 0.1667, 0.8333, 0.4008], ["C", 0.0, 0.0, 0.4008], ["C", 0.1667, 0.3333, 0.4008], ["C", 0.3333, 0.6667, 0.4008], ["C", 0.3333, 0.1667, 0.4008], ["C", 0.5, 0.5, 0.4008], ["C", 0.6667, 0.8333, 0.4008], ["C", 0.5, 1.0, 0.4008], ["C", 0.6667, 0.3333, 0.4008], ["C", 0.8333, 0.6667, 0.4008], ["C", 0.8333, 0.1667, 0.4008], ["Si", 1.0, 0.5, 0.3613], ["Si", 0.1667, 0.8333, 0.3613], ["Si", 0.0, 0.0, 0.3613], ["Si", 0.1667, 0.3333, 0.3613], ["Si", 0.3333, 0.6667, 0.3613], ["Si", 0.3333, 0.1667, 0.3613], ["Si", 0.5, 0.5, 0.3613], ["Si", 0.6667, 0.8333, 0.3613], ["Si", 0.5, 1.0, 0.3613], ["Si", 0.6667, 0.3333, 0.3613], ["Si", 0.8333, 0.6667, 0.3613], ["Si", 0.8333, 0.1667, 0.3613], ["C", 0.1667, 0.6667, 0.3481], ["C", 0.3333, 0.0, 0.3481], ["C", 0.1667, 0.1667, 0.3481], ["C", 0.3333, 0.5, 0.3481], ["C", 0.5, 0.8333, 0.3481], ["C", 0.5, 0.3333, 0.3481], ["C", 0.6667, 0.6667, 0.3481], ["C", 0.8333, 0.0, 0.3481], ["C", 0.6667, 0.1667, 0.3481], ["C", 0.8333, 0.5, 0.3481], ["C", 0.0, 0.8333, 0.3481], ["C", 0.0, 0.3333, 0.3481], ["H", 0.1667, 0.6667, 0.3258], ["H", 0.3333, 0.0, 0.3258], ["H", 0.1667, 0.1667, 0.3258], ["H", 0.3333, 0.5, 0.3258], ["H", 0.5, 0.8333, 0.3258], ["H", 0.5, 0.3333, 0.3258], ["H", 0.6667, 0.6667, 0.3258], ["H", 0.8333, 0.0, 0.3258], ["H", 0.6667, 0.1667, 0.3258], ["H", 0.8333, 0.5, 0.3258], ["H", 0.0, 0.8333, 0.3258], ["H", 0.0, 0.3333, 0.3258], ["Si", 0.9982, 0.4972, 0.0015], ["Si", 0.1649, 0.834, 0.0017], ["Si", 0.9995, 0.9998, 0.9988], ["Si", 0.1658, 0.3347, 0.0018], ["Si", 0.3314, 0.666, 0.9996], ["Si", 0.3319, 0.1635, 0.0014], ["Si", 0.498, 0.4981, 0.9999], ["Si", 0.6648, 0.8289, 0.9977], ["Si", 0.4943, 0.9963, 0.0006], ["Si", 0.6634, 0.3334, 0.9982], ["Si", 0.8328, 0.6674, 0.999], ["Si", 0.8358, 0.1673, 0.0007], ["C", 0.1638, 0.6659, 0.0129], ["C", 0.3319, 0.9986, 0.0149], ["C", 0.1667, 0.1673, 0.0126], ["C", 0.3319, 0.4999, 0.0135], ["C", 0.4999, 0.8332, 0.0123], ["C", 0.4989, 0.3308, 0.0127], ["C", 0.6656, 0.6651, 0.0129], ["C", 0.8314, 0.9986, 0.012], ["C", 0.6652, 0.166, 0.011], ["C", 0.8307, 0.4976, 0.012], ["C", 0.9992, 0.8339, 0.0132], ["C", 0.9989, 0.3324, 0.0149], ["Si", 0.166, 0.6665, 0.0525], ["Si", 0.333, 0.9996, 0.0533], ["Si", 0.1667, 0.1667, 0.0524], ["Si", 0.3333, 0.5002, 0.0525], ["Si", 0.5004, 0.8332, 0.0519], ["Si", 0.5002, 0.3331, 0.0522], ["Si", 0.6666, 0.6667, 0.0519], ["Si", 0.8325, 0.9991, 0.0518], ["Si", 0.6663, 0.1665, 0.0519], ["Si", 0.8322, 0.4995, 0.052], ["Si", 0.9995, 0.8334, 0.0523], ["Si", 0.9999, 0.3331, 0.0533], ["C", 0.1667, 0.5, 0.0655], ["C", 0.3333, 0.8333, 0.0655], ["C", 0.1667, 1.0, 0.0655], ["C", 0.3333, 0.3333, 0.0655], ["C", 0.5, 0.6667, 0.0655], ["C", 0.5, 0.1667, 0.0655], ["C", 0.6667, 0.5, 0.0655], ["C", 0.8333, 0.8333, 0.0655], ["C", 0.6667, 1.0, 0.0655], ["C", 0.8333, 0.3333, 0.0655], ["C", 0.0, 0.6667, 0.0655], ["C", 0.0, 0.1667, 0.0655], ["Si", 0.1667, 0.5, 0.105], ["Si", 0.3333, 0.8333, 0.105], ["Si", 0.1667, 1.0, 0.105], ["Si", 0.3333, 0.3333, 0.105], ["Si", 0.5, 0.6667, 0.105], ["Si", 0.5, 0.1667, 0.105], ["Si", 0.6667, 0.5, 0.105], ["Si", 0.8333, 0.8333, 0.105], ["Si", 0.6667, 1.0, 0.105], ["Si", 0.8333, 0.3333, 0.105], ["Si", 0.0, 0.6667, 0.105], ["Si", 0.0, 0.1667, 0.105], ["C", 0.1667, 0.6667, 0.1181], ["C", 0.3333, 0.0, 0.1181], ["C", 0.1667, 0.1667, 0.1181], ["C", 0.3333, 0.5, 0.1181], ["C", 0.5, 0.8333, 0.1181], ["C", 0.5, 0.3333, 0.1181], ["C", 0.6667, 0.6667, 0.1181], ["C", 0.8333, 0.0, 0.1181], ["C", 0.6667, 0.1667, 0.1181], ["C", 0.8333, 0.5, 0.1181], ["C", 0.0, 0.8333, 0.1181], ["C", 0.0, 0.3333, 0.1181], ["Si", 0.1667, 0.6667, 0.1575], ["Si", 0.3333, 0.0, 0.1575], ["Si", 0.1667, 0.1667, 0.1575], ["Si", 0.3333, 0.5, 0.1575], ["Si", 0.5, 0.8333, 0.1575], ["Si", 0.5, 0.3333, 0.1575], ["Si", 0.6667, 0.6667, 0.1575], ["Si", 0.8333, 0.0, 0.1575], ["Si", 0.6667, 0.1667, 0.1575], ["Si", 0.8333, 0.5, 0.1575], ["Si", 0.0, 0.8333, 0.1575], ["Si", 0.0, 0.3333, 0.1575], ["C", 1.0, 0.5, 0.1705], ["C", 0.1667, 0.8333, 0.1705], ["C", 0.0, 0.0, 0.1705], ["C", 0.1667, 0.3333, 0.1705], ["C", 0.3333, 0.6667, 0.1705], ["C", 0.3333, 0.1667, 0.1705], ["C", 0.5, 0.5, 0.1705], ["C", 0.6667, 0.8333, 0.1705], ["C", 0.5, 1.0, 0.1705], ["C", 0.6667, 0.3333, 0.1705], ["C", 0.8333, 0.6667, 0.1705], ["C", 0.8333, 0.1667, 0.1705], ["Si", 1.0, 0.5, 0.2099], ["Si", 0.1667, 0.8333, 0.2099], ["Si", 0.0, 0.0, 0.2099], ["Si", 0.1667, 0.3333, 0.2099], ["Si", 0.3333, 0.6667, 0.2099], ["Si", 0.3333, 0.1667, 0.2099], ["Si", 0.5, 0.5, 0.2099], ["Si", 0.6667, 0.8333, 0.2099], ["Si", 0.5, 1.0, 0.2099], ["Si", 0.6667, 0.3333, 0.2099], ["Si", 0.8333, 0.6667, 0.2099], ["Si", 0.8333, 0.1667, 0.2099], ["C", 0.1667, 0.6667, 0.2231], ["C", 0.3333, 0.0, 0.2231], ["C", 0.1667, 0.1667, 0.2231], ["C", 0.3333, 0.5, 0.2231], ["C", 0.5, 0.8333, 0.2231], ["C", 0.5, 0.3333, 0.2231], ["C", 0.6667, 0.6667, 0.2231], ["C", 0.8333, 0.0, 0.2231], ["C", 0.6667, 0.1667, 0.2231], ["C", 0.8333, 0.5, 0.2231], ["C", 0.0, 0.8333, 0.2231], ["C", 0.0, 0.3333, 0.2231], ["H", 0.1667, 0.6667, 0.2454], ["H", 0.3333, 0.0, 0.2454], ["H", 0.1667, 0.1667, 0.2454], ["H", 0.3333, 0.5, 0.2454], ["H", 0.5, 0.8333, 0.2454], ["H", 0.5, 0.3333, 0.2454], ["H", 0.6667, 0.6667, 0.2454], ["H", 0.8333, 0.0, 0.2454], ["H", 0.6667, 0.1667, 0.2454], ["H", 0.8333, 0.5, 0.2454], ["H", 0.0, 0.8333, 0.2454], ["H", 0.0, 0.3333, 0.2454], ["O", 0.8653, 0.6686, 0.6051], ["O", 0.4612, 0.9941, 0.9658], ["P", 0.8169, 0.926, 0.7723], ["O", 0.6844, 0.5867, 0.7634], ["P", 0.5031, 0.3332, 0.6187], ["O", 0.0254, 0.9811, 0.8906], ["P", 0.8081, 0.6591, 0.7819], ["O", 0.7211, 0.9101, 0.8537], ["O", 0.5213, 0.7093, 0.7368], ["La", 0.4553, 0.6225, 0.9361], ["P", 0.3237, 0.6434, 0.8735], ["P", 0.6613, 0.5655, 0.6869], ["O", 0.6896, 0.9058, 0.787], ["O", 0.5014, 0.3237, 0.6485], ["O", 0.6457, 0.7736, 0.9012], ["O", 0.1362, 0.8026, 0.6044], ["O", 0.7941, 0.8832, 0.7404], ["La", 0.3108, 0.5418, 0.7579], ["O", 0.9984, 0.5307, 0.6051], ["O", 0.1418, 0.3378, 0.9668], ["O", 0.0003, 0.4711, 0.9668], ["O", 0.2695, 0.6184, 0.9035], ["O", 0.2042, 0.6114, 0.8538], ["O", 0.4396, 0.5394, 0.818], ["P", 0.3239, 0.9951, 0.9541], ["O", 0.5104, 0.4738, 0.6048], ["O", 0.6531, 0.917, 0.7029], ["O", 0.2114, 0.5494, 0.6434], ["O", 0.7024, 0.7102, 0.7028], ["O", 0.7562, 0.6145, 0.8134], ["O", 0.4615, 0.7998, 0.871], ["O", 0.3624, 0.2078, 0.6037], ["O", 0.268, 0.4723, 0.7071], ["O", 0.6362, 0.3285, 0.6042], ["La", 0.3339, 0.1375, 0.8817], ["O", 0.191, 0.3001, 0.7643], ["O", 0.5414, 0.1304, 0.8742], ["La", 0.8016, 0.1518, 0.6829], ["O", 0.3285, 0.1333, 0.9668], ["O", 0.6966, 0.8576, 0.6042], ["O", 0.8939, 0.7847, 0.8528], ["O", 0.7869, 0.468, 0.9203], ["O", 0.8848, 0.8292, 0.7834], ["O", 0.8318, 0.523, 0.8548], ["P", 0.0038, 0.6161, 0.7497], ["O", 0.3646, 0.8127, 0.6458], ["O", 0.8294, 0.1283, 0.6049], ["P", 0.0012, 0.6695, 0.6197], ["O", 0.006, 0.2934, 0.6484], ["O", 0.5105, 0.3214, 0.919], ["O", 0.0024, 0.0029, 0.9655], ["O", 0.01, 0.672, 0.6495], ["O", 0.9857, 0.734, 0.8971], ["O", 0.2683, 0.3625, 0.6587], ["O", 0.1809, 0.0871, 0.7913], ["O", 0.6849, 0.2391, 0.7169], ["O", 0.4868, 0.4872, 0.9667], ["P", 0.8311, 0.9918, 0.6182], ["O", 0.3278, 0.6658, 0.9664], ["O", 0.9526, 0.0806, 0.7726], ["P", 0.0052, 0.3373, 0.9543], ["O", 0.8749, 0.4591, 0.7408], ["O", 0.6531, 0.3287, 0.9635], ["P", 0.7834, 0.6234, 0.845], ["O", 0.0754, 0.9783, 0.6892], ["P", 0.1571, 0.3833, 0.6404], ["P", 0.3213, 0.3897, 0.691], ["O", 0.1281, 0.0677, 0.7394], ["La", 0.9865, 0.5065, 0.8897], ["P", 0.0267, 0.8555, 0.8757], ["O", 0.969, 0.9963, 0.6045], ["O", 0.1842, 0.355, 0.609], ["P", 0.1274, 0.138, 0.7686], ["O", 0.8155, 0.2609, 0.8789], ["O", 0.273, 0.2366, 0.7018], ["P", 0.4494, 0.9873, 0.6388], ["O", 0.9345, 0.6256, 0.7803], ["O", 0.7087, 0.4856, 0.7082], ["O", 0.1683, 0.9069, 0.8609], ["O", 0.3157, 0.9947, 0.9233], ["O", 0.4862, 0.6573, 0.6484], ["O", 0.1881, 0.8593, 0.9667], ["O", 0.3634, 0.6756, 0.6041], ["P", 0.6498, 0.3407, 0.9308], ["O", 0.0122, 0.3448, 0.9236], ["O", 0.8678, 0.1989, 0.9659], ["P", 0.3733, 0.6793, 0.6369], ["P", 0.4624, 0.4931, 0.8453], ["O", 0.8427, 0.6743, 0.9658], ["P", 0.6715, 0.1556, 0.8908], ["P", 0.6337, 0.8697, 0.8787], ["O", 0.0215, 0.7333, 0.7317], ["P", 0.7911, 0.3958, 0.7121], ["O", 0.0077, 0.1658, 0.7073], ["O", 0.7166, 0.5903, 0.6589], ["O", 0.5939, 0.0572, 0.6525], ["O", 0.8929, 0.4172, 0.6889], ["O", 0.6625, 0.8183, 0.9638], ["O", 0.6569, 0.1973, 0.9221], ["La", 0.8693, 0.8378, 0.9337], ["O", 0.6311, 0.5866, 0.8565], ["O", 0.1282, 0.5946, 0.7587], ["O", 0.3912, 0.5388, 0.8707], ["O", 0.8304, 0.9884, 0.6484], ["P", 0.6554, 0.8042, 0.7204], ["O", 0.6584, 0.0045, 0.8977], ["O", 0.4892, 0.9822, 0.6058], ["P", 0.1021, 0.0972, 0.7075], ["O", 0.4141, 0.338, 0.852], ["O", 0.341, 0.0299, 0.642], ["O", 0.4885, 0.4711, 0.6914]]}, "definitions": "The barrier for holes is the channel's valence edge less the insulator's, and that for electrons is the insulator's conduction edge less the channel's. By our own rule, the glass's valence edge passes over one filled level for every 20 anions, which in oxides usually puts it 0.2 to 0.7 eV under the highest, and with nitrogen can put it further. Its conduction edge passes over up to as many empty levels that are spread over fewer than ten atoms.", "run_times": ["r²SCAN and HSE06 on the channel's crystal (8 atoms): 8 s on 16 vCPUs (Intel Xeon).", "melt, quench and vibrations of the glass with PET-MAD, 6 runs (99 atoms): 812 to 2,364 s each on 4 vCPUs (AMD EPYC, Intel Xeon).", "r²SCAN relaxation of the glass in the DFT code, 6 runs (99 atoms): 220 to 445 s each on 16 vCPUs (AMD EPYC).", "levels of the glass in the DFT code, once with HSE06 and twice with dielectric-dependent PBE0, 6 runs (99 atoms): 234 to 857 s each on 16 vCPUs (AMD EPYC, Intel Xeon).", "melt and quench of the insulator on the channel with PET-MAD, 10 runs (279 atoms): 744 to 5,520 s each on 16 vCPUs (AMD EPYC, Intel Xeon).", "r²SCAN relaxation of the stack in the DFT code, 10 runs (375 atoms): 284 to 669 s each on 16 vCPUs (AMD EPYC, Intel Xeon)."]}